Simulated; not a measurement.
{"formula": "WRu3", "space_group": "P6_3/mmc", "property": "electron–phonon coupling and superconductivity", "method": {"name": "Harmonic phonons and their coupling to the electrons by linear response in r²SCAN, without spin–orbit coupling, and then the isotropic Eliashberg equations, with an assumed μ* of 0.13, the conventional value (arXiv:cond-mat/9604124), which we take at the phonons' root mean square energy", "program": "dft", "known_error": "In our tests on 39 superconductors it gave 0.3 to 5.5 times the measured transition temperature, and typically 1.3 times, on 20 its λ was typically 1.5 times the value inferred from experiment, and a few metals that hardly superconduct, or don't, got transitions of up to 12 K."}, "notes": ["The mesh of phonons stands for a supercell 13 Å wide. The electrons' smearing of 0.4 eV, with which the phonons were calculated, can hide a weak charge-density wave. For the sums over the Fermi surface, the phonons and their coupling were interpolated onto a much denser mesh.", "Spin–orbit coupling is left out, which may matter with W.", "Our own script gets the gap at 0 K, which is Δ and not 2Δ, from the isotropic transition by Mitrović's fit, the coherence length from that gap, and the penetration depth from λ and the plasma energy, as means over directions for a crystal without defects."], "caution": "Some of these results are doubtful; see the notes after them.", "structure": {"cell": {"a": 5.468, "c": 4.338}, "sites": [["W", "2c", "1/3", "2/3", 0.25], ["Ru", "6h", 0.8333, 0.6666, 0.25]], "relaxed_in": "r²SCAN", "starting_structure": "a calculated one from the Materials Project"}, "values": {"electron_phonon_coupling_lambda": 0.87, "lambda_by_the_element_that_moves": {"W": 0.33, "Ru": 0.55}, "three_lowest_branches_share_of_lambda_percent": 22, "most_strongly_coupled_share_of_the_zone_that_gives_half_of_lambda_percent": 41, "superconducting_temperature_K": 9.2, "superconducting_temperature_at_other_mu_star_K": {"0.10": 11, "0.16": 7.2}, "superconducting_temperature_anisotropic_K": 9.7, "superconducting_temperature_by_mcmillans_formula_K": 9.4, "superconducting_temperature_by_allen_and_dynes_formula_K": 9.8, "superconducting_gap_meV": 1.5, "gap_spread_percent": 43, "london_penetration_depth_nm": 48, "coherence_length_nm": 30, "sommerfeld_coefficient_with_phonon_enhancement_mJ_per_K2_per_mol_of_formula_units": 20, "states_of_both_spins_at_fermi_level_per_eV_per_atom": 1.12, "plasma_energy_eV": 5.7, "root_mean_square_fermi_speed_1e6_m_per_s": 0.39, "coupling_weighted_logarithmic_mean_phonon_energy_meV": 18, "coupling_weighted_root_mean_square_phonon_energy_meV": 19, "lambda_times_mean_square_phonon_energy_meV2": 330, "phonon_energy_below_which_half_of_lambda_lies_meV": 18, "highest_phonon_energy_meV": 33}, "ground_state": {"method": "r²SCAN", "program": "dft", "energy_above_hull_meV_per_atom": 0, "magnetic_order": "none"}, "notes_on_the_results": {"notes": ["The density of states is averaged over much less than 0.1 eV, and a mean over that range differs from it.", "The anisotropic transition temperature is from equations that let the gap vary over the Fermi surface, and follow the density of states away from the Fermi level. At a quarter of that temperature, the middle 90% of the states at the Fermi level have gaps of 1.27 to 1.92 meV, a spread of 43% of their mean.", "With an eighth of the points on the mesh for the Fermi surface, λ comes out 3% lower, and the transition 0.5 K lower. The full mesh's density of states is within 3% of the converged one. The phonons' own mesh wasn't refined. The phonons were calculated directly at none of the wavevectors that would double the primitive cell, so an instability there could be missed."]}, "run_times": {"this_property": ["r²SCAN single point, 2 runs (8 atoms): 5 s (150 k-points) and 8 s (972 k-points) on 4 vCPUs.", "r²SCAN relaxation (8 atoms, 441 k-points, 3 steps): 6 s on 4 vCPUs (Intel Xeon 6975P-C).", "r²SCAN DFPT electron–phonon coupling with its ground state, Boltzmann resistivity and Eliashberg equations (8 atoms, 9×9×9 k-mesh, 3×3×3 q-mesh, 20×20×20 fine k- and q-mesh): 70 min on 60 vCPUs (AMD EPYC).", "Together these used 70 vCPU-hours."]}}